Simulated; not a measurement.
{"material": "amorphous Hf₂Y₂O₇ on InGaAs₂", "family": "amorphous insulators on silicon, germanium and other cubic channels", "design": {"channel": "InGaAs2", "host": "Hf", "guest": "Y", "share": 0.5, "nitrogen": 0}, "what": "one periodic stack of amorphous Hf₂Y₂O₇ and InGaAs₂(001), with two interfaces", "formula": "Ga24Hf24In24Y24As40O96", "method": "A stack is periodic, with two abrupt interfaces on InGaAs₂(001), and has no native oxide, interlayer, hydrogen or fixed charge. Both of the channel's faces end in Ga and In. The insulator has just enough extra anions to take the electrons of the faces' cut bonds. The channel is an unstrained, ordered cell of eight atoms, and not a random alloy. The insulator was melted and quenched between the faces by the learned potential PET-MAD, with every mass set to 25 u, under restraints that keep the channel whole, its back bonds free of anions, the anions apart and the film unpolarised. Then r²SCAN relaxed it for up to about eight steps at one k-point, with the channel's inner planes held, and lined up the two sides by the potentials at their atoms. The insulator's edges are medians over 6 cells of the glass alone, which PET-MAD quenched and r²SCAN relaxed. They are from PBE0 with 1/ε∞ of exact exchange, in one snapshot of PET-MAD's zero-point and 300 K vibrations. The channel's edges are HSE06's at r²SCAN's lattice, with the valence edge raised as spin–orbit coupling raises r²SCAN's. The code is our DFT code, but for the channel's lattice and spin–orbit shift and the glass's ε∞, which are VASP's.", "check_against_measurements": {"summary": "This method failed its check, against internal photoemission from one group on 12 channels and photoemission from seven groups on silicon. Between channels, a change in the insulator's conduction edge over the channel's valence edge was 0.68 eV off (root mean square), where 0.5 was allowed and predicting no change gives 0.70. A change of insulator was 0.69 eV off for electrons, against 0.64, and 0.87 for holes, against 0.92. Without silica, both were about twice as far off as predicting no change. Against internal photoemission, the conduction edges of insulators other than silica lay 0.5 eV too low on silicon, on average, and 0.5 eV too high on germanium. Barriers for holes were 0.7 eV too high on average, and Al₂O₃'s and HfO₂'s on silicon 0.9 to 2.3 eV too high. Nine of the alloy channels weren't compared, SiGe among them. The channel's gap, which the barrier for electrons subtracts, is unchecked, as are the density, the permittivity and the bonds.", "properties": {}}, "caveats": ["The potential feels no long-range field, and it sets where the ions near the interface end up, and so the interface's dipole. Melting eight pairs again in r²SCAN moved their mean barriers by up to 0.7 eV, and the standard errors leave that out.", "A stack has a gap if r²SCAN gives it over 0.3 eV at its one k-point. The others are averaged in, and the mean is unsound if they are the majority.", "By our own rule, a cell is partly crystallised if its cations' strongest Bragg peak is over half a perfect crystal's. Glassy ones have 0.15 to 0.4 of it, and some lie between.", "The hybrid's gaps of these glasses can miss those of real films by about 2 eV either way. Silica's is 9.9 eV against a measured 8.9 (Afanas'ev and Stesmans, 2000)."], "against_photoemission": "This very pair wasn't compared. In the check's HfO₂ on InGaAs₂, the insulator's conduction edge over the channel's valence edge is within 0.1 eV of one group's measured value, and the barrier for holes is 0.55 eV above what follows from that group's gap of the insulator. This design may miss by another amount.", "this_stack": {"electron_barrier_ev": 2.663, "hole_barrier_ev": 3.001, "r2scan_gap_at_one_k_point_ev": 1.492}, "mean_of_all_stacks": {"electron_barrier_ev": 2.88, "hole_barrier_ev": 2.784, "percent_with_a_gap": 100.0}, "partly_crystallised": false, "strongest_bragg_peak_of_the_cations": 0.258, "mean_atom_of_the_channel_faces": {"bonds_to_insulator_anions": 2.312, "bonds_to_insulator_cations": 0.062, "bonds_along_the_face": 0.0, "share_with_under_four_bonds": 0.062}, "largest_force_left_ev_angstrom": 0.074, "quench_ps": 13.8, "structure_from_learned_potential": {"lattice_angstrom": [[11.782, 0.0, 0.0], [0.0, 11.782, 0.0], [0.0, 0.0, 30.884]], "sites_fractional": [["Ga", 0.9695, 0.9735, 0.4639], ["In", 0.2616, 0.2627, 0.4719], ["Ga", 0.0077, 0.5637, 0.4936], ["In", 0.2496, 0.7197, 0.4794], ["Ga", 0.5303, 0.0296, 0.4764], ["In", 0.7388, 0.2375, 0.4724], ["Ga", 0.4938, 0.4902, 0.4663], ["In", 0.7567, 0.7797, 0.495], ["As", 0.103, 0.387, 0.4369], ["As", 0.3916, 0.1259, 0.4284], ["As", 0.1237, 0.8677, 0.4313], ["As", 0.391, 0.6333, 0.4247], ["As", 0.626, 0.3761, 0.4251], ["As", 0.8886, 0.1308, 0.4256], ["As", 0.6233, 0.8774, 0.4345], ["As", 0.8786, 0.6436, 0.4378], ["Ga", 0.009, 0.2603, 0.3819], ["In", 0.2512, 0.0005, 0.382], ["Ga", 0.9999, 0.75, 0.3829], ["In", 0.2459, 0.4955, 0.3837], ["Ga", 0.5009, 0.252, 0.3799], ["In", 0.7492, 0.9986, 0.381], ["Ga", 0.5069, 0.7583, 0.3811], ["In", 0.7624, 0.5111, 0.3828], ["As", 0.1151, 0.125, 0.3338], ["As", 0.385, 0.375, 0.3338], ["As", 0.1151, 0.625, 0.3338], ["As", 0.385, 0.875, 0.3338], ["As", 0.6151, 0.125, 0.3338], ["As", 0.885, 0.375, 0.3338], ["As", 0.6151, 0.625, 0.3338], ["As", 0.885, 0.875, 0.3338], ["Ga", 0.0, 0.0, 0.2861], ["In", 0.25, 0.25, 0.2861], ["Ga", 0.0, 0.5, 0.2861], ["In", 0.25, 0.75, 0.2861], ["Ga", 0.5, 0.0, 0.2861], ["In", 0.75, 0.25, 0.2861], ["Ga", 0.5, 0.5, 0.2861], ["In", 0.75, 0.75, 0.2861], ["As", 0.1151, 0.375, 0.2384], ["As", 0.385, 0.125, 0.2384], ["As", 0.1151, 0.875, 0.2384], ["As", 0.385, 0.625, 0.2384], ["As", 0.6151, 0.375, 0.2384], ["As", 0.885, 0.125, 0.2384], ["As", 0.6151, 0.875, 0.2384], ["As", 0.885, 0.625, 0.2384], ["Ga", 0.0, 0.25, 0.1907], ["In", 0.25, 0.0, 0.1907], ["Ga", 0.0, 0.75, 0.1907], ["In", 0.25, 0.5, 0.1907], ["Ga", 0.5, 0.25, 0.1907], ["In", 0.75, 0.0, 0.1907], ["Ga", 0.5, 0.75, 0.1907], ["In", 0.75, 0.5, 0.1907], ["As", 0.1151, 0.125, 0.1431], ["As", 0.385, 0.375, 0.1431], ["As", 0.1151, 0.625, 0.1431], ["As", 0.385, 0.875, 0.1431], ["As", 0.6151, 0.125, 0.1431], ["As", 0.885, 0.375, 0.1431], ["As", 0.6151, 0.625, 0.1431], ["As", 0.885, 0.875, 0.1431], ["Ga", 0.9984, 0.0004, 0.0942], ["In", 0.2522, 0.247, 0.0937], ["Ga", 0.0021, 0.5005, 0.0958], ["In", 0.2464, 0.7538, 0.0941], ["Ga", 0.4953, 0.0025, 0.0925], ["In", 0.7474, 0.2473, 0.0945], ["Ga", 0.5027, 0.4963, 0.095], ["In", 0.7498, 0.7478, 0.0953], ["As", 0.1186, 0.3799, 0.0477], ["As", 0.3682, 0.1169, 0.0398], ["As", 0.1127, 0.8832, 0.0435], ["As", 0.3754, 0.6137, 0.05], ["As", 0.6134, 0.3662, 0.0455], ["As", 0.8738, 0.1152, 0.0438], ["As", 0.6164, 0.8738, 0.0472], ["As", 0.8767, 0.6104, 0.0477], ["Ga", 0.9861, 0.2613, 0.0052], ["In", 0.1928, 0.0364, 0.9831], ["Ga", 0.9877, 0.7466, 0.0052], ["In", 0.2739, 0.4712, 0.9926], ["Ga", 0.4845, 0.249, 0.9943], ["In", 0.7731, 0.957, 0.9929], ["Ga", 0.4932, 0.7404, 0.0064], ["In", 0.766, 0.4638, 0.9936], ["Y", 0.7486, 0.514, 0.6788], ["O", 0.1171, 0.1672, 0.7448], ["O", 0.2968, 0.68, 0.8701], ["O", 0.0712, 0.2832, 0.6773], ["O", 0.5846, 0.4032, 0.7718], ["Y", 0.4291, 0.1519, 0.5716], ["O", 0.2977, 0.0501, 0.6888], ["O", 0.8162, 0.78, 0.8742], ["Hf", 0.4729, 0.0344, 0.8103], ["O", 0.9664, 0.3639, 0.7806], ["Hf", 0.4326, 0.7588, 0.8485], ["O", 0.8755, 0.148, 0.7697], ["Hf", 0.5118, 0.5084, 0.9339], ["O", 0.6475, 0.4021, 0.943], ["O", 0.8938, 0.4712, 0.6315], ["O", 0.6786, 0.9264, 0.9375], ["O", 0.0263, 0.3014, 0.5926], ["O", 0.2649, 0.3045, 0.8668], ["O", 0.9378, 0.0558, 0.5822], ["O", 0.1012, 0.6743, 0.5158], ["Hf", 0.6204, 0.5887, 0.5697], ["Y", 0.2636, 0.4956, 0.8757], ["Hf", 0.2352, 0.2108, 0.6964], ["Y", 0.7894, 0.3765, 0.8946], ["O", 0.8964, 0.9986, 0.8863], ["O", 0.4389, 0.8285, 0.7063], ["O", 0.0477, 0.6042, 0.8776], ["O", 0.4575, 0.0034, 0.5277], ["O", 0.5442, 0.8349, 0.6308], ["O", 0.8368, 0.557, 0.9347], ["O", 0.4167, 0.3766, 0.9681], ["O", 0.1401, 0.9434, 0.7707], ["O", 0.6401, 0.1166, 0.5049], ["O", 0.7661, 0.9213, 0.5943], ["O", 0.3011, 0.0443, 0.823], ["Y", 0.5722, 0.7667, 0.7565], ["O", 0.4226, 0.863, 0.7976], ["O", 0.9746, 0.6561, 0.7967], ["Hf", 0.622, 0.5222, 0.8237], ["O", 0.5531, 0.0636, 0.8671], ["Y", 0.7413, 0.0959, 0.5698], ["O", 0.8078, 0.3358, 0.7132], ["O", 0.6082, 0.6741, 0.6938], ["O", 0.915, 0.776, 0.6308], ["O", 0.6493, 0.1766, 0.7607], ["O", 0.6393, 0.3471, 0.8518], ["Hf", 0.0087, 0.5259, 0.931], ["O", 0.5786, 0.6428, 0.9703], ["O", 0.8731, 0.6344, 0.7072], ["O", 0.9143, 0.1165, 0.6878], ["O", 0.4392, 0.2134, 0.8137], ["Y", 0.4972, 0.974, 0.9292], ["O", 0.2684, 0.5028, 0.5978], ["O", 0.7586, 0.496, 0.5609], ["O", 0.3137, 0.757, 0.6215], ["O", 0.0734, 0.6735, 0.9609], ["O", 0.7353, 0.6428, 0.621], ["Y", 0.7632, 0.3068, 0.7929], ["O", 0.2264, 0.7196, 0.7632], ["O", 0.3047, 0.7874, 0.5375], ["O", 0.8816, 0.9254, 0.5085], ["O", 0.3452, 0.5808, 0.9435], ["Hf", 0.3618, 0.4283, 0.546], ["O", 0.1289, 0.5413, 0.697], ["O", 0.4572, 0.341, 0.591], ["O", 0.4932, 0.6392, 0.8063], ["Y", 0.1217, 0.4351, 0.6351], ["O", 0.1664, 0.4836, 0.8089], ["Y", 0.4565, 0.8506, 0.5664], ["Hf", 0.8718, 0.3653, 0.5737], ["Hf", 0.8961, 0.6155, 0.5924], ["O", 0.6129, 0.7366, 0.5385], ["O", 0.7479, 0.8466, 0.7301], ["Hf", 0.4958, 0.2614, 0.7538], ["O", 0.6684, 0.0319, 0.6917], ["O", 0.9879, 0.3949, 0.8814], ["O", 0.2852, 0.3305, 0.6554], ["Hf", 0.9601, 0.2612, 0.7284], ["Y", 0.1271, 0.2546, 0.9095], ["O", 0.1599, 0.4338, 0.9371], ["Y", 0.7249, 0.8158, 0.6525], ["Y", 0.2371, 0.2164, 0.8066], ["O", 0.4446, 0.4498, 0.8776], ["O", 0.5131, 0.1628, 0.9458], ["O", 0.1614, 0.856, 0.6842], ["O", 0.0996, 0.8626, 0.8504], ["Y", 0.2538, 0.5376, 0.7451], ["O", 0.4086, 0.8336, 0.97], ["O", 0.8683, 0.731, 0.546], ["O", 0.2958, 0.2629, 0.5393], ["O", 0.6245, 0.9471, 0.7926], ["Hf", 0.2104, 0.9877, 0.8756], ["Hf", 0.216, 0.6616, 0.5729], ["O", 0.4503, 0.0683, 0.7471], ["O", 0.8453, 0.9602, 0.8033], ["Y", 0.6848, 0.2244, 0.6697], ["Hf", 0.9829, 0.1646, 0.628], ["Hf", 0.0942, 0.7888, 0.7916], ["O", 0.8147, 0.2549, 0.5311], ["O", 0.9082, 0.3621, 0.9678], ["Hf", 0.9311, 0.0921, 0.835], ["O", 0.5685, 0.8135, 0.88], ["O", 0.1041, 0.8666, 0.5877], ["Hf", 0.4479, 0.4091, 0.6501], ["Hf", 0.8447, 0.7199, 0.7591], ["O", 0.1141, 0.0633, 0.6463], ["O", 0.879, 0.8195, 0.9695], ["O", 0.9677, 0.4949, 0.5445], ["O", 0.521, 0.5046, 0.5261], ["Y", 0.4878, 0.2621, 0.8815], ["O", 0.3917, 0.5471, 0.6917], ["O", 0.4887, 0.2517, 0.6879], ["O", 0.6199, 0.4015, 0.6559], ["O", 0.0954, 0.1296, 0.8515], ["Y", 0.71, 0.7125, 0.9235], ["O", 0.2536, 0.1026, 0.9209], ["O", 0.4971, 0.5756, 0.6147], ["O", 0.3804, 0.391, 0.48], ["O", 0.8136, 0.2323, 0.6169], ["O", 0.0807, 0.1739, 0.9711], ["O", 0.805, 0.4757, 0.8296], ["O", 0.0713, 0.621, 0.6114], ["Y", 0.7205, 0.9332, 0.8617], ["Hf", 0.2167, 0.9264, 0.6291], ["O", 0.3131, 0.3, 0.7461], ["Y", 0.9744, 0.83, 0.9034], ["O", 0.9845, 0.8179, 0.7385], ["Hf", 0.4556, 0.6948, 0.6618], ["Y", 0.0464, 0.9925, 0.7141], ["Hf", 0.7389, 0.0216, 0.7532], ["O", 0.1439, 0.9059, 0.9329], ["Y", 0.3051, 0.9123, 0.7426], ["Y", 0.2652, 0.7542, 0.9362], ["Y", 0.4897, 0.0134, 0.6697], ["Hf", 0.9949, 0.4935, 0.8247], ["O", 0.3505, 0.8922, 0.8871], ["O", 0.7055, 0.6468, 0.7842], ["O", 0.3661, 0.9996, 0.6082], ["O", 0.2874, 0.5708, 0.5232], ["O", 0.6193, 0.5817, 0.8851], ["O", 0.5855, 0.1224, 0.6127], ["Hf", 0.9296, 0.8825, 0.5755], ["O", 0.8338, 0.2175, 0.8532], ["Y", 0.0449, 0.7015, 0.6795]]}, "structure_after_r2scan": {"lattice_angstrom": [[11.782, 0.0, 0.0], [0.0, 11.782, 0.0], [0.0, 0.0, 30.884]], "sites_fractional": [["Ga", 0.9706, 0.979, 0.4631], ["In", 0.2574, 0.2684, 0.4706], ["Ga", 0.9759, 0.6341, 0.5079], ["In", 0.2453, 0.7226, 0.4822], ["Ga", 0.5297, 0.0411, 0.4772], ["In", 0.7453, 0.2429, 0.4708], ["Ga", 0.4894, 0.4991, 0.4656], ["In", 0.7497, 0.798, 0.4959], ["As", 0.0953, 0.3833, 0.4345], ["As", 0.3926, 0.1333, 0.4285], ["As", 0.1251, 0.8708, 0.4317], ["As", 0.3832, 0.6377, 0.4244], ["As", 0.624, 0.3815, 0.4263], ["As", 0.8893, 0.133, 0.4234], ["As", 0.6147, 0.8833, 0.435], ["As", 0.8763, 0.6598, 0.4385], ["Ga", 0.0139, 0.2602, 0.38], ["In", 0.2542, 0.0036, 0.3825], ["Ga", 0.0016, 0.7534, 0.3828], ["In", 0.2425, 0.4919, 0.3843], ["Ga", 0.5032, 0.2555, 0.3798], ["In", 0.7475, 0.9972, 0.3815], ["Ga", 0.5048, 0.758, 0.3812], ["In", 0.7648, 0.5135, 0.3841], ["As", 0.1151, 0.125, 0.3338], ["As", 0.385, 0.375, 0.3338], ["As", 0.1151, 0.625, 0.3338], ["As", 0.385, 0.875, 0.3338], ["As", 0.6151, 0.125, 0.3338], ["As", 0.885, 0.375, 0.3338], ["As", 0.6151, 0.625, 0.3338], ["As", 0.885, 0.875, 0.3338], ["Ga", 0.0, 0.0, 0.2861], ["In", 0.25, 0.25, 0.2861], ["Ga", 0.0, 0.5, 0.2861], ["In", 0.25, 0.75, 0.2861], ["Ga", 0.5, 0.0, 0.2861], ["In", 0.75, 0.25, 0.2861], ["Ga", 0.5, 0.5, 0.2861], ["In", 0.75, 0.75, 0.2861], ["As", 0.1151, 0.375, 0.2384], ["As", 0.385, 0.125, 0.2384], ["As", 0.1151, 0.875, 0.2384], ["As", 0.385, 0.625, 0.2384], ["As", 0.6151, 0.375, 0.2384], ["As", 0.885, 0.125, 0.2384], ["As", 0.6151, 0.875, 0.2384], ["As", 0.885, 0.625, 0.2384], ["Ga", 0.0, 0.25, 0.1907], ["In", 0.25, 0.0, 0.1907], ["Ga", 0.0, 0.75, 0.1907], ["In", 0.25, 0.5, 0.1907], ["Ga", 0.5, 0.25, 0.1907], ["In", 0.75, 0.0, 0.1907], ["Ga", 0.5, 0.75, 0.1907], ["In", 0.75, 0.5, 0.1907], ["As", 0.1151, 0.125, 0.1431], ["As", 0.385, 0.375, 0.1431], ["As", 0.1151, 0.625, 0.1431], ["As", 0.385, 0.875, 0.1431], ["As", 0.6151, 0.125, 0.1431], ["As", 0.885, 0.375, 0.1431], ["As", 0.6151, 0.625, 0.1431], ["As", 0.885, 0.875, 0.1431], ["Ga", 0.9987, 0.0003, 0.0942], ["In", 0.2524, 0.2458, 0.0939], ["Ga", 0.001, 0.5009, 0.0962], ["In", 0.2471, 0.7537, 0.0944], ["Ga", 0.4953, 0.0014, 0.0927], ["In", 0.7487, 0.2465, 0.0948], ["Ga", 0.5023, 0.4961, 0.0953], ["In", 0.7508, 0.7469, 0.0954], ["As", 0.1168, 0.3793, 0.0486], ["As", 0.3664, 0.1122, 0.0405], ["As", 0.1148, 0.8838, 0.044], ["As", 0.3724, 0.61, 0.0508], ["As", 0.6124, 0.3649, 0.0464], ["As", 0.8736, 0.1139, 0.044], ["As", 0.6161, 0.8716, 0.0476], ["As", 0.8758, 0.6085, 0.0479], ["Ga", 0.985, 0.2616, 0.0058], ["In", 0.1894, 0.0378, 0.9825], ["Ga", 0.9898, 0.7455, 0.0071], ["In", 0.2684, 0.4672, 0.9931], ["Ga", 0.4842, 0.245, 0.9966], ["In", 0.7755, 0.9524, 0.9938], ["Ga", 0.4946, 0.7329, 0.008], ["In", 0.7603, 0.4628, 0.9938], ["Y", 0.7281, 0.5267, 0.6806], ["O", 0.1087, 0.1772, 0.7439], ["O", 0.2945, 0.6773, 0.8724], ["O", 0.0636, 0.3055, 0.679], ["O", 0.579, 0.3989, 0.7735], ["Y", 0.4291, 0.1683, 0.5737], ["O", 0.2937, 0.0562, 0.6928], ["O", 0.8125, 0.7753, 0.8759], ["Hf", 0.4747, 0.0306, 0.8137], ["O", 0.9583, 0.3723, 0.7813], ["Hf", 0.4312, 0.7546, 0.8512], ["O", 0.8738, 0.1468, 0.7684], ["Hf", 0.5058, 0.5006, 0.9354], ["O", 0.6421, 0.393, 0.9425], ["O", 0.8788, 0.4841, 0.6328], ["O", 0.6792, 0.9193, 0.9391], ["O", 0.0255, 0.3243, 0.5934], ["O", 0.2334, 0.3112, 0.8611], ["O", 0.9406, 0.0684, 0.5837], ["O", 0.0967, 0.7208, 0.5252], ["Hf", 0.6125, 0.6038, 0.5691], ["Y", 0.2599, 0.4916, 0.8764], ["Hf", 0.2233, 0.216, 0.695], ["Y", 0.7879, 0.3773, 0.8949], ["O", 0.8958, 0.9939, 0.8864], ["O", 0.4304, 0.8396, 0.7101], ["O", 0.0256, 0.6154, 0.8803], ["O", 0.4576, 0.0209, 0.5293], ["O", 0.5406, 0.8531, 0.6336], ["O", 0.8284, 0.5549, 0.9363], ["O", 0.4143, 0.3733, 0.9725], ["O", 0.1225, 0.9583, 0.774], ["O", 0.6486, 0.1203, 0.5031], ["O", 0.7679, 0.9324, 0.5926], ["O", 0.2981, 0.033, 0.8222], ["Y", 0.5639, 0.77, 0.7586], ["O", 0.4201, 0.8586, 0.8007], ["O", 0.9629, 0.6656, 0.7966], ["Hf", 0.6194, 0.521, 0.8225], ["O", 0.5564, 0.0598, 0.8704], ["Y", 0.7447, 0.1098, 0.5682], ["O", 0.7941, 0.3414, 0.7147], ["O", 0.6005, 0.6831, 0.6943], ["O", 0.9104, 0.7891, 0.631], ["O", 0.6408, 0.1658, 0.7732], ["O", 0.6412, 0.3453, 0.8523], ["Hf", 0.002, 0.5254, 0.9329], ["O", 0.5789, 0.6324, 0.9725], ["O", 0.8648, 0.6438, 0.705], ["O", 0.9133, 0.1335, 0.6852], ["O", 0.4337, 0.2072, 0.8179], ["Y", 0.4984, 0.9672, 0.9317], ["O", 0.2767, 0.5198, 0.6026], ["O", 0.7454, 0.5048, 0.5612], ["O", 0.3068, 0.7799, 0.6247], ["O", 0.0737, 0.6701, 0.9627], ["O", 0.7239, 0.6584, 0.6214], ["Y", 0.7594, 0.305, 0.7943], ["O", 0.2133, 0.738, 0.7641], ["O", 0.317, 0.7849, 0.5393], ["O", 0.8862, 0.9331, 0.5091], ["O", 0.3428, 0.5759, 0.9447], ["Hf", 0.3501, 0.4386, 0.5435], ["O", 0.1229, 0.5588, 0.6993], ["O", 0.4489, 0.3601, 0.5895], ["O", 0.4871, 0.6364, 0.8069], ["Y", 0.1194, 0.4522, 0.6378], ["O", 0.1564, 0.5059, 0.8095], ["Y", 0.4562, 0.8699, 0.5688], ["Hf", 0.8687, 0.3826, 0.5725], ["Hf", 0.887, 0.6294, 0.5986], ["O", 0.6115, 0.7544, 0.5404], ["O", 0.7358, 0.8508, 0.7306], ["Hf", 0.4903, 0.2538, 0.7562], ["O", 0.6731, 0.042, 0.6933], ["O", 0.9824, 0.4026, 0.8816], ["O", 0.2849, 0.345, 0.659], ["Hf", 0.9511, 0.2732, 0.7283], ["Y", 0.113, 0.255, 0.9077], ["O", 0.154, 0.4335, 0.9371], ["Y", 0.7198, 0.833, 0.6532], ["Y", 0.2324, 0.2059, 0.8059], ["O", 0.4349, 0.4313, 0.8817], ["O", 0.5143, 0.1561, 0.9489], ["O", 0.1503, 0.877, 0.6871], ["O", 0.0972, 0.8609, 0.8521], ["Y", 0.246, 0.5592, 0.7479], ["O", 0.4111, 0.8257, 0.9711], ["O", 0.8698, 0.7326, 0.5442], ["O", 0.2921, 0.2721, 0.5383], ["O", 0.6223, 0.939, 0.7962], ["Hf", 0.2086, 0.985, 0.877], ["Hf", 0.2133, 0.6782, 0.5767], ["O", 0.4492, 0.0601, 0.7508], ["O", 0.8429, 0.9567, 0.8036], ["Y", 0.6782, 0.2351, 0.6668], ["Hf", 0.9824, 0.1847, 0.6273], ["Hf", 0.0787, 0.801, 0.7923], ["O", 0.8207, 0.2682, 0.5295], ["O", 0.9084, 0.364, 0.9683], ["Hf", 0.9298, 0.0869, 0.8351], ["O", 0.5667, 0.8113, 0.8822], ["O", 0.1027, 0.893, 0.5931], ["Hf", 0.4264, 0.4464, 0.6452], ["Hf", 0.8352, 0.7259, 0.7576], ["O", 0.1233, 0.0971, 0.6485], ["O", 0.883, 0.819, 0.9712], ["O", 0.9617, 0.5213, 0.5488], ["O", 0.5051, 0.525, 0.5258], ["Y", 0.5032, 0.2528, 0.8841], ["O", 0.3788, 0.5725, 0.6923], ["O", 0.5027, 0.2183, 0.6929], ["O", 0.5913, 0.4147, 0.6607], ["O", 0.0925, 0.1216, 0.8517], ["Y", 0.7018, 0.708, 0.9236], ["O", 0.2486, 0.1057, 0.92], ["O", 0.4895, 0.5999, 0.6145], ["O", 0.3735, 0.4016, 0.4786], ["O", 0.8137, 0.2495, 0.6148], ["O", 0.0775, 0.1745, 0.9711], ["O", 0.7989, 0.4798, 0.8305], ["O", 0.0696, 0.6351, 0.6149], ["Y", 0.721, 0.9303, 0.8638], ["Hf", 0.2176, 0.9485, 0.6342], ["O", 0.3147, 0.2862, 0.7465], ["Y", 0.9737, 0.8184, 0.9047], ["O", 0.9721, 0.8294, 0.7382], ["Hf", 0.4491, 0.7174, 0.6639], ["Y", 0.0328, 0.0068, 0.7167], ["Hf", 0.7317, 0.0234, 0.7559], ["O", 0.1433, 0.9039, 0.9342], ["Y", 0.2964, 0.9235, 0.7485], ["Y", 0.2641, 0.7512, 0.9383], ["Y", 0.4861, 0.0304, 0.6762], ["Hf", 0.9864, 0.5043, 0.8255], ["O", 0.3503, 0.8901, 0.8894], ["O", 0.6994, 0.6443, 0.7822], ["O", 0.3669, 0.0192, 0.6113], ["O", 0.2524, 0.5718, 0.525], ["O", 0.6044, 0.5783, 0.8849], ["O", 0.592, 0.1405, 0.6093], ["Hf", 0.9322, 0.897, 0.5755], ["O", 0.8387, 0.2172, 0.8539], ["Y", 0.0414, 0.7189, 0.6814]]}, "definitions": "The barrier for holes is the channel's valence edge less the insulator's, and that for electrons is the insulator's conduction edge less the channel's. By our own rule, the glass's valence edge passes over one filled level for every 20 anions, which in oxides usually puts it 0.2 to 0.7 eV under the highest, and with nitrogen can put it further. Its conduction edge passes over up to as many empty levels that are spread over fewer than ten atoms.", "run_times": ["r²SCAN and HSE06 on the channel's crystal in our DFT code (8 atoms): 279 s on 16 vCPUs (AMD EPYC).", "melt, quench and vibrations of the glass with PET-MAD, 6 runs (99 atoms): 831 to 927 s each on 4 vCPUs (Intel Xeon).", "r²SCAN relaxation of the glass in our DFT code, 6 runs (99 atoms): 112 to 301 s each on 16 vCPUs (AMD EPYC, Intel Xeon).", "levels of the glass in our DFT code, once with HSE06 and twice with dielectric-dependent PBE0, 6 runs (99 atoms): 342 to 863 s each on 16 vCPUs (AMD EPYC, Intel Xeon).", "melt and quench of the insulator on the channel with PET-MAD, 10 runs (232 atoms): 540 to 1,072 s each on 16 vCPUs (AMD EPYC, Intel Xeon).", "r²SCAN relaxation of the stack in our DFT code, 10 runs (232 atoms): 358 to 1,232 s each on 16 vCPUs (AMD EPYC, Intel Xeon)."]}